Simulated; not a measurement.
{"formula": "Ti2CuIn", "space_group": "P4/mmm", "property": "Bader charges", "method": {"name": "r²SCAN, with Bader's analysis of the density", "program": "our DFT code", "known_error": "In our tests on over 100 crystals, our DFT code's and VASP's mean charges of an element differed by 0.01 e in the median, and by about 0.3 e at most, in perchlorates, where our DFT code's match a calculation with all the electrons."}, "notes": ["A Bader charge is not an oxidation state: in a salt it's usually smaller, and in an alloy it also counts how the atoms share the space.", "Our own script averages the atoms' charges, and gives any maximum of the density on a bond between two like atoms of a non-metal or metalloid to those atoms.", "Electrons between the atoms, as in an electride, count as an atom's unless the density has a maximum there.", "The remaining notes are on the crystal's structure and ground state.", "r²SCAN can give a metal moments that are too large, or that the real one lacks, and can choose the wrong order."], "caution": "The crystal's structure or ground state is in some doubt; see the notes after the results.", "structure": {"cell": {"a": 2.889, "c": 8.019}, "sites": [["Ti", "2g", 0, 0, 0.2175], ["Cu", "1c", 0.5, 0.5, 0], ["In", "1d", 0.5, 0.5, 0.5]], "relaxed_in": "r²SCAN", "starting_structure": "a calculated one from the Alexandria database"}, "values": {"mean_charges_e": {"Ti": 1.04, "Cu": -1.26, "In": -0.82}, "mean_basin_volumes_Å3": {"Ti": 12.5, "Cu": 18.3, "In": 23.7}}, "ground_state": {"method": "r²SCAN", "program": "our DFT code", "energy_above_hull_meV_per_atom": 50, "magnetic_order": "antiferromagnetic"}, "notes_on_the_results": {"notes": ["The remaining notes are on the crystal's structure and ground state.", "Another structure of this formula, one from Alexandria in space group I4/mmm, lies 13 meV per atom below the crystal."]}, "run_times": {"this_property": ["Our DFT code, r²SCAN single point with Bader charges (8 atoms, 1,536 k-points, spin-polarised): 15 s on 16 vCPUs (AMD EPYC)."]}}